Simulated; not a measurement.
{"formula": "La2Ni2O5", "space_group": "C2/c", "property": "band gap and magnetic moments under pressure", "method": {"name": "r²SCAN+U (U = 2.4 eV on Ni), from cells of slightly less and more volume with the shape and atoms relaxed, at 0 K", "program": "dft", "known_error": "In our tests of r²SCAN on nine mostly stiff crystals without moments, the gap's dE/d ln V was on average 1.0 eV from the measured one and its dE/dP 7 meV per GPa, though a soft crystal's error per GPa can be many times that, and those tests say nothing of a magnet's slopes."}, "notes": ["The remaining notes are on the crystal's structure and ground state.", "In our tests on oxides of divalent Mn or Ni, the gap in r²SCAN with a U was mostly too narrow, by up to 1.8 eV.", "r²SCAN+U can choose the wrong magnetic order, or give one to a crystal that really has none."], "caution": "The crystal's structure or ground state is in some doubt; see the notes after the results.", "values": {"gap_slope_with_pressure_meV_per_GPa": -19.8, "gap_slope_with_log_volume_eV": 2.59, "least_direct_gap_slope_with_log_volume_eV": 1.74, "log_moment_slope_with_log_volume": 0.85, "hydrostatic_bulk_modulus_GPa": 131}, "structure": {"cell": {"a": 7.843, "b": 7.814, "c": 7.506, "beta": 94.43}, "sites": [["La", "8f", 0.2484, 0.2382, 0.2493], ["Ni", "4a", 0, 0, 0], ["Ni", "4b", 0, 0.5, 0], ["O", "4e", 0, 0.5581, 0.25], ["O", "8f", 0.0314, 0.2327, 0.456], ["O", "8f", 0.2318, 0.0361, 0.9754]], "relaxed_in": "r²SCAN+U (U = 2.4 eV on Ni)", "starting_structure": "a calculated one from the Materials Project"}, "ground_state": {"method": "r²SCAN+U", "program": "dft", "energy_above_hull_meV_per_atom": 92, "band_gap_eV": 2.29, "magnetic_order": "antiferromagnetic"}, "notes_on_the_results": {"notes": ["With 2% less and more volume (steps of 0.02 in ln V), and the shape and atoms relaxed, in the same magnetic order, the pressure changes by +2.71 and −2.52 GPa, which is a bulk modulus of 131 GPa. Each 1% of volume changes a by 0.18%, b by 0.47% and c by 0.37%, and the angles too.", "The r²SCAN+U gap changes by −54 meV when squeezed and by +50 meV when stretched, so dE/d ln V is 2.59 eV and dE/dP is −19.8 meV per GPa.", "The least direct gap changes by −37 meV when squeezed and by +32 meV when stretched, so its dE/d ln V is 1.74 eV and its dE/dP is −13.3 meV per GPa.", "The integral of the spin density's size, which is 0.24 μB per atom, changes by −1.54% when squeezed and by +1.85% when stretched, so d ln m/d ln V is 0.85.", "The remaining notes are on the crystal's structure and ground state.", "Another structure of this formula, one from the Materials Project in space group Ima2, lies 15 meV per atom below the crystal."]}, "run_times": {"this_property": ["r²SCAN+U relaxation in a fixed cell, 9 runs (18 atoms, 192 k-points, spin-polarised): from 1.9 min (2 steps) to 7.2 min (4 steps) on 16 vCPUs, summing to 37 min.", "r²SCAN+U single point with band energies, 3 runs (18 atoms, 192 k-points, bands at 80 k-points, spin-polarised): 47 s to 2.2 min each on 16 vCPUs, summing to 3.8 min.", "Together these used 11 vCPU-hours."]}}